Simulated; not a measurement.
{"formula": "CaMg6Zn2", "space_group": "P4/mmm", "property": "Bader charges", "method": {"name": "r²SCAN, with Bader's analysis of the density", "program": "our DFT code", "known_error": "In our tests on over 100 crystals, our DFT code's and VASP's mean charges of an element differed by 0.01 e in the median, and by about 0.3 e at most, in perchlorates, where our DFT code's match a calculation with all the electrons."}, "notes": ["Sites are numbered by element in the order of the structure's list, and are given only where an element's atoms differ by 0.05 e or more.", "A Bader charge is not an oxidation state: in a salt it's usually smaller, and in an alloy it also counts how the atoms share the space.", "Our own script averages the atoms' charges, and gives any maximum of the density on a bond between two like atoms of a non-metal or metalloid to those atoms.", "Electrons between the atoms, as in an electride, count as an atom's unless the density has a maximum there."], "values": {"mean_charges_e": {"Ca": 1.39, "Mg": 0.49, "Zn": -2.16}, "charges_of_unlike_sites_e": {"Mg1": -0.69, "Mg2": -0.15, "Mg3": 0.94}, "mean_basin_volumes_Å3": {"Ca": 16.2, "Mg": 17.6, "Zn": 40.2}}, "structure": {"cell": {"a": 4.404, "c": 10.43}, "sites": [["Ca", "1a", 0, 0, 0], ["Mg", "1b", 0, 0, 0.5], ["Mg", "1d", 0.5, 0.5, 0.5], ["Mg", "4i", 0, 0.5, 0.2794], ["Zn", "2h", 0.5, 0.5, 0.1173]], "relaxed_in": "r²SCAN", "starting_structure": "a calculated one from the Alexandria database"}, "ground_state": {"method": "r²SCAN", "program": "our DFT code", "energy_above_hull_meV_per_atom": 14, "magnetic_order": "none"}, "run_times": {"this_property": ["Our DFT code, r²SCAN single point with Bader charges (9 atoms, 432 k-points): 22 s on 4 vCPUs (AMD EPYC)."]}}